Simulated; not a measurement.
{"formula": "C4H7K3O12P2", "space_group": "P-1", "property": "electric field gradients and quadrupole couplings", "method": {"name": "r²SCAN+rVV10", "program": "dft", "known_error": "In our tests on 74 crystals, 83 quadrupole couplings of various elements lay typically 10% from the measured ones, and within 25% four times in five, though small ones can be far off."}, "notes": ["The gradients are for atoms at rest. Vzz is the tensor's principal value of largest size. A coupling is the size of eQVzz/h, for the isotope's tabulated quadrupole moment Q (Stone, IAEA, INDC(NDS)-0833, 2021). A site's number counts its element's sites in the structure's order.", "Our tests had no ²H. Where water or a CH₃, NH₃ or NH₄ group turns, a measured coupling is an average, and can be far smaller.", "The remaining notes are on the crystal's structure and ground state.", "The gap in r²SCAN+rVV10 is typically 20 to 30% too narrow, by our tests."], "caution": "Some of these results are doubtful; see the notes after them.", "values": {"sites": {"K1": {"Vzz_1e21_V_per_m2": -3.45, "asymmetry": 0.79, "Vzz_axis": "at 41° to its shortest bond (to O)", "isotope": "39K", "quadrupole_coupling_size_MHz": 5.03, "highest_NQR_line_MHz": 2.77}, "K2": {"Vzz_1e21_V_per_m2": -3.04, "asymmetry": 0.44, "Vzz_axis": "at 26° to its shortest bond (to O)", "isotope": "39K", "quadrupole_coupling_size_MHz": 4.43, "highest_NQR_line_MHz": 2.29}, "K3": {"Vzz_1e21_V_per_m2": -2.15, "asymmetry": 0.83, "Vzz_axis": "at 26° to its shortest bond (to O)", "isotope": "39K", "quadrupole_coupling_size_MHz": 3.13, "highest_NQR_line_MHz": 1.74}, "K4": {"Vzz_1e21_V_per_m2": 2.16, "asymmetry": 0.79, "Vzz_axis": "at 89° to its shortest bond (to O)", "isotope": "39K", "quadrupole_coupling_size_MHz": 3.15, "highest_NQR_line_MHz": 1.73}, "H1": {"Vzz_1e21_V_per_m2": -0.28, "asymmetry": 0.92, "isotope": "2H", "quadrupole_coupling_size_MHz": 0.02, "highest_NQR_line_MHz": 0.019}, "H2": {"Vzz_1e21_V_per_m2": -0.28, "asymmetry": 0.94, "isotope": "2H", "quadrupole_coupling_size_MHz": 0.019, "highest_NQR_line_MHz": 0.019}, "H3": {"Vzz_1e21_V_per_m2": 2.23, "asymmetry": 0.11, "isotope": "2H", "quadrupole_coupling_size_MHz": 0.154, "highest_NQR_line_MHz": 0.12}, "H4": {"Vzz_1e21_V_per_m2": 2.59, "asymmetry": 0.09, "isotope": "2H", "quadrupole_coupling_size_MHz": 0.179, "highest_NQR_line_MHz": 0.138}, "H5": {"Vzz_1e21_V_per_m2": 2.65, "asymmetry": 0.08, "isotope": "2H", "quadrupole_coupling_size_MHz": 0.183, "highest_NQR_line_MHz": 0.141}, "H6": {"Vzz_1e21_V_per_m2": 2.7, "asymmetry": 0.09, "isotope": "2H", "quadrupole_coupling_size_MHz": 0.186, "highest_NQR_line_MHz": 0.144}, "H7": {"Vzz_1e21_V_per_m2": 2.64, "asymmetry": 0.08, "isotope": "2H", "quadrupole_coupling_size_MHz": 0.182, "highest_NQR_line_MHz": 0.14}, "H8": {"Vzz_1e21_V_per_m2": 1.99, "asymmetry": 0.14, "isotope": "2H", "quadrupole_coupling_size_MHz": 0.137, "highest_NQR_line_MHz": 0.108}, "C1": {"Vzz_1e21_V_per_m2": 4.09, "asymmetry": 0.5}, "C2": {"Vzz_1e21_V_per_m2": 4.37, "asymmetry": 0.26}, "C3": {"Vzz_1e21_V_per_m2": 4.05, "asymmetry": 0.12}, "C4": {"Vzz_1e21_V_per_m2": 3.94, "asymmetry": 0.49}, "P1": {"Vzz_1e21_V_per_m2": -5.4, "asymmetry": 0.96}, "P2": {"Vzz_1e21_V_per_m2": -5.59, "asymmetry": 0.76}, "O1": {"Vzz_1e21_V_per_m2": -14.3, "asymmetry": 0.28, "isotope": "17O", "quadrupole_coupling_size_MHz": 8.83, "highest_NQR_line_MHz": 2.61}, "O2": {"Vzz_1e21_V_per_m2": 7.7, "asymmetry": 0.31, "isotope": "17O", "quadrupole_coupling_size_MHz": 4.77, "highest_NQR_line_MHz": 1.41}, "O3": {"Vzz_1e21_V_per_m2": 10.5, "asymmetry": 0.6, "isotope": "17O", "quadrupole_coupling_size_MHz": 6.49, "highest_NQR_line_MHz": 1.83}, "O4": {"Vzz_1e21_V_per_m2": 10.6, "asymmetry": 0.82, "isotope": "17O", "quadrupole_coupling_size_MHz": 6.57, "highest_NQR_line_MHz": 1.79}, "O5": {"Vzz_1e21_V_per_m2": 16.4, "asymmetry": 0.64, "isotope": "17O", "quadrupole_coupling_size_MHz": 10.1, "highest_NQR_line_MHz": 2.84}, "O6": {"Vzz_1e21_V_per_m2": 7.33, "asymmetry": 0.08, "isotope": "17O", "quadrupole_coupling_size_MHz": 4.54, "highest_NQR_line_MHz": 1.36}, "O7": {"Vzz_1e21_V_per_m2": 16.2, "asymmetry": 0.66, "isotope": "17O", "quadrupole_coupling_size_MHz": 10.0, "highest_NQR_line_MHz": 2.81}, "O8": {"Vzz_1e21_V_per_m2": 7.32, "asymmetry": 0.11, "isotope": "17O", "quadrupole_coupling_size_MHz": 4.53, "highest_NQR_line_MHz": 1.36}, "O9": {"Vzz_1e21_V_per_m2": 10.1, "asymmetry": 0.81, "isotope": "17O", "quadrupole_coupling_size_MHz": 6.23, "highest_NQR_line_MHz": 1.7}, "O10": {"Vzz_1e21_V_per_m2": 7.82, "asymmetry": 0.26, "isotope": "17O", "quadrupole_coupling_size_MHz": 4.84, "highest_NQR_line_MHz": 1.43}, "O11": {"Vzz_1e21_V_per_m2": 10.7, "asymmetry": 0.46, "isotope": "17O", "quadrupole_coupling_size_MHz": 6.65, "highest_NQR_line_MHz": 1.92}, "O12": {"Vzz_1e21_V_per_m2": -14.1, "asymmetry": 0.24, "isotope": "17O", "quadrupole_coupling_size_MHz": 8.72, "highest_NQR_line_MHz": 2.59}}}, "structure": {"cell": {"a": 8.464, "b": 8.869, "c": 9.807, "alpha": 113.42, "beta": 93.99, "gamma": 95.5}, "sites": [["K", "1a", 0, 0, 0], ["K", "1d", 0.5, 0, 0], ["K", "2i", 0.1738, 0.1804, 0.4479], ["K", "2i", 0.3295, 0.4409, 0.1866], ["H", "1g", 0, 0.5, 0.5], ["H", "1h", 0.5, 0.5, 0.5], ["H", "2i", 0.0657, 0.7841, 0.2623], ["H", "2i", 0.0834, 0.5024, 0.8967], ["H", "2i", 0.1949, 0.782, 0.528], ["H", "2i", 0.264, 0.5504, 0.831], ["H", "2i", 0.3759, 0.9109, 0.5478], ["H", "2i", 0.4464, 0.2537, 0.7808], ["C", "2i", 0.0513, 0.5948, 0.7285], ["C", "2i", 0.1495, 0.5914, 0.8621], ["C", "2i", 0.3065, 0.8435, 0.6013], ["C", "2i", 0.4019, 0.7129, 0.6144], ["P", "2i", 0.213, 0.1259, 0.7728], ["P", "2i", 0.2677, 0.792, 0.1387], ["O", "2i", 0.0422, 0.3022, 0.2562], ["O", "2i", 0.0581, 0.094, 0.6734], ["O", "2i", 0.0727, 0.4814, 0.6016], ["O", "2i", 0.1527, 0.7128, 0.2207], ["O", "2i", 0.1718, 0.7537, 0.9784], ["O", "2i", 0.2116, 0.2054, 0.9378], ["O", "2i", 0.2768, 0.9514, 0.7457], ["O", "2i", 0.2965, 0.9766, 0.2136], ["O", "2i", 0.34, 0.2188, 0.7123], ["O", "2i", 0.4081, 0.6955, 0.1099], ["O", "2i", 0.4321, 0.6078, 0.4862], ["O", "2i", 0.4452, 0.7117, 0.7361]], "relaxed_in": "r²SCAN+rVV10", "starting_structure": "a measured one from the Crystallography Open Database"}, "ground_state": {"method": "r²SCAN+rVV10", "program": "dft", "energy_above_hull_meV_per_atom": 116, "magnetic_order": "none"}, "notes_on_the_results": {"notes": ["Where the asymmetry is near 1, Vzz's sign and axis say little."]}, "run_times": {"this_property": ["r²SCAN+rVV10 single point with electric field gradients (56 atoms, 75 k-points): 47 s on 16 vCPUs (AMD EPYC)."]}}